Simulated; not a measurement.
{"formula": "TlBiGeS4", "space_group": "P2_1/c", "property": "Bader charges", "method": {"name": "r²SCAN+rVV10, with Bader's analysis of the density", "program": "our DFT code", "known_error": "In our tests on over 100 crystals, our DFT code's and VASP's mean charges of an element differed by 0.01 e in the median, and by about 0.3 e at most, in perchlorates, where our DFT code's match a calculation with all the electrons."}, "notes": ["A Bader charge is not an oxidation state: in a salt it's usually smaller, and in an alloy it also counts how the atoms share the space.", "Our own script averages the atoms' charges, and gives any maximum of the density on a bond between two like atoms of a non-metal or metalloid to those atoms.", "The values leave out spin–orbit coupling.", "The remaining notes are on the crystal's structure and ground state.", "Without spin–orbit coupling, the gap in r²SCAN+rVV10 of a compound of Pb, Bi or Po can be far wider than the real one, as it is in PbTe and Bi₂Te₃.", "With spin–orbit coupling a gap in r²SCAN+rVV10 is usually too narrow, so it needn't be nearer the real one than the gap without."], "caution": "The crystal's structure or ground state is in some doubt; see the notes after the results.", "values": {"mean_charges_e": {"Tl": 0.69, "Bi": 1.41, "Ge": 1.4, "S": -0.87}, "mean_basin_volumes_Å3": {"Tl": 30.1, "Bi": 21.9, "Ge": 12.1, "S": 28.6}}, "structure": {"cell": {"a": 6.574, "b": 6.707, "c": 16.991, "beta": 107.83}, "sites": [["Tl", "4e", 0.2374, 0.2454, 0.4652], ["Bi", "4e", 0.2593, 0.2107, 0.2173], ["Ge", "4e", 0.2916, 0.7314, 0.8451], ["S", "4e", 0.0825, 0.7407, 0.9244], ["S", "4e", 0.0867, 0.6782, 0.7151], ["S", "4e", 0.4739, 0.513, 0.1307], ["S", "4e", 0.4958, 0.5007, 0.3605]], "relaxed_in": "r²SCAN+rVV10", "starting_structure": "a guess, made by putting other elements into another crystal's structure, and relaxing or resizing it with learned potentials"}, "ground_state": {"method": "r²SCAN+rVV10", "program": "our DFT code", "energy_above_hull_meV_per_atom": 0, "magnetic_order": "none"}, "notes_on_the_results": {"notes": ["The remaining notes are on the crystal's structure and ground state.", "The ground state's band edges weren't searched for again with spin–orbit coupling, so its gap with that may be too wide."]}, "run_times": {"this_property": ["Our DFT code, r²SCAN+rVV10 single point with Bader charges (28 atoms, 60 k-points): 30 s on 16 vCPUs (Intel Xeon)."]}}